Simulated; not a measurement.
{"formula": "Gd2Be2GeSi", "space_group": "P-6m2", "property": "optical response and colour of a metal", "method": {"name": "r²SCAN", "program": "dft", "known_error": "In our tests on 21 metals, its reflectance near 633 nm missed the measured one by 4 percentage points in the median, but by 19 to 28 in copper, TiN and AuAl₂, and in an earlier test by 38 in VN."}, "notes": ["The spectrum is that of independent particles, without local fields or spin–orbit coupling. The free electrons' damping isn't calculated, but taken as 0.1 eV. The transitions between bands are smeared by 0.1 eV, and their lifetimes, which would smooth peaks and dips, are left out.", "A reflectance is a flat surface's at normal incidence, and the colour is that of its mirror reflection in daylight. They and ε are means over polarisations. The film is free-standing and has that mean ε, and the sunlight is AM1.5G. The sphere is far smaller than the wavelength, and a value for a range is a mean over photon energy.", "These are the figures of the magnetic order that is given, and can change much with that order. The plasma energy and colour can be far off if the moments are false. r²SCAN misplaces the f levels of Gd, so the transitions from or to them are unreliable.", "The lowest plasmon is taken as the first energy at which ε₁ rises through zero with an ε₂ under 2, or under 5 if that zero is sharp. The strongest peak of energy loss can lie far higher. Over 8 eV ε₁ often grazes zero, so the plasmon can be many eV wide, and another zero could have counted. Its energy hasn't been tested against measurement.", "The remaining notes are on the crystal's structure and ground state.", "r²SCAN can choose the wrong magnetic order in a metal."], "structure": {"cell": {"a": 3.916, "c": 8.22}, "sites": [["Gd", "2g", 0, 0, 0.2472], ["Be", "1c", "1/3", "2/3", 0], ["Be", "1f", "2/3", "1/3", 0.5], ["Ge", "1d", "1/3", "2/3", 0.5], ["Si", "1e", "2/3", "1/3", 0]], "relaxed_in": "r²SCAN", "starting_structure": "a calculated one from the Open Quantum Materials Database"}, "values": {"unscreened_plasma_energy_of_free_electrons_eV": 3.75, "least_unscreened_plasma_energy_over_polarisations_eV": 3.27, "polarisation_of_plasmon_and_onset": "across c", "lowest_plasmon_eV": 15.74, "interband_onset_eV": null, "reflectance_percent": {"450 nm": 42, "550 nm": 47, "633 nm": 48, "650 nm": 48}, "permittivity_at_633_nm": {"ε1": 6.7, "ε2": 18}, "interband_ε2": {"0.5 eV": 1.5, "0.75 eV": 1.5, "1 eV": 3.9, "1.25 eV": 9.0, "1.5 eV": 16, "2 eV": 18, "3 eV": 12, "5 eV": 9.1}, "colour_CIELAB": {"L*": 74, "a*": -1, "b*": 5, "C*": 5}, "sunlight_absorbed_by_an_opaque_piece_percent": 54, "daylight_through_a_10_nm_film_percent": 27, "width_of_hyperbolic_range_eV": 0.0, "absorption_of_a_small_sphere_in_water_um2_per_um3": {"400 to 700 nm": 14, "700 to 1350 nm": 3.8}, "mean_interband_ε2_from_800_to_2500_nm": 6.2}, "ground_state": {"method": "r²SCAN", "program": "dft", "energy_above_hull_meV_per_atom": 0, "magnetic_order": "ferromagnetic"}, "notes_on_the_results": {"notes": ["The free electrons' plasma energy is 3.75 eV (4.0 across c and 3.3 along c). The plasmon is given for light polarised across c, where the crystal conducts best. That polarisation's ε₁ first rises through zero at 0.86 eV, but with an ε₂ of 5.2 that is too damped to count as a plasmon. The lowest zero that is sharp, or has little loss, is the plasmon at 15.74 eV. By axis, the lowest plasmons are: none under 8 eV (a zero at 0.86 eV is too damped) across c and 0.73 eV along c.", "Up to 8 eV, the mean ε₂ of the transitions between bands has a local peak of 21 at 1.7 eV. For light polarised across c, the ε₂ of the transitions between bands is already over 1 at 0.3 eV, the lowest energy that is looked at, so no onset is given. A clear window, in which it stays under 1 just above the plasmon, is looked for only where the plasmon lies under 5 eV.", "Between 0.5 and 5 eV, a small sphere of it in water absorbs with its most prominent peak at 0.81 eV, where its cross-section for each volume is 12 μm² per μm³ and ε is −3.4 + 5.3i for the polarisation that absorbs most. By 5 eV that cross-section has risen further, to 44. The sphere's plasmon needs ε₁ near −3.5 and a small ε₂.", "From 5.25 eV to 5.43 eV, ε₁ is negative for one polarisation and positive for another, and that is the widest of several such stretches. But to count as hyperbolic it has to be larger in size than ε₂ in both, and no such range is 0.05 eV wide. Within that stretch it comes nearest at 5.31 eV, where ε is 0.69 + 10i across c and −0.64 + 9.8i along c."]}, "run_times": {"this_property": ["r²SCAN single point with independent-particle optics (6 atoms, 1,152 k-points, 94 bands, k·p interpolation between the k-points, spin-polarised): 2.8 min on 4 vCPUs (Intel Xeon)."]}}